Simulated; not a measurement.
{"formula": "Zr2Pd2AlSb", "space_group": "I-42d", "property": "relaxed structure and formation energy", "method": {"name": "r²SCAN", "program": "dft", "known_error": "On alloys and other crystals with few anions or none in our tests, it missed measured formation enthalpies by 0.05 eV per atom and volumes by 1.5% on average. Its competing phases and elements may have used one too. Put on one zero, their energies agreed within 0.13 meV per atom in nine of ten, but about one magnetic run in fifty ended in another state."}, "notes": ["A learned potential took the relaxation's first steps, and DFT finished it. No distortion of lower symmetry was looked for, except any that an order of spins or orbitals brings, so the crystal may be unstable against one.", "The values with spin–orbit coupling rest on a further run, with no atom moved. All the others leave it out.", "The hull is built from a list of measured and predicted phases of these elements, in the same method. Most of those were relaxed by a learned potential and then loosely by DFT, which in a few left the potential's cell as it was.", "In our tests the cohesive energies of 22 transition metals missed by 0.4 eV per atom on average, and a compound carries its elements' errors in proportion.", "Our list of phases has no other structure of this formula, so none was compared.", "In an intermetallic compound, boride, carbide or silicide of a transition metal, the gap in r²SCAN can be too wide as well as too narrow."], "caution": "Some of these results are doubtful; see the notes after them.", "structure": {"cell": {"a": 6.278, "c": 12.566}, "sites": [["Zr", "8c", 0, 0, 0.2456], ["Pd", "8d", 0.2413, 0.25, 0.125], ["Al", "4a", 0, 0, 0], ["Sb", "4b", 0, 0, 0.5]], "relaxed_in": "r²SCAN", "before_relaxation": {"source": "a calculated one from the Open Quantum Materials Database", "space_group": "I-42d", "cell": {"a": 6.294, "c": 12.598}, "sites": [["Zr", "8c", 0, 0, 0.2464], ["Pd", "8d", 0.2411, 0.25, 0.125], ["Al", "4a", 0, 0, 0], ["Sb", "4b", 0, 0, 0.5]]}}, "values": {"formation_energy_eV_per_atom": -0.847, "energy_above_hull_meV_per_atom": 18, "cohesive_energy_eV_per_atom": 5.13, "band_gap_eV": 0.69, "gap_is_direct": true, "least_direct_gap_eV": 0.69, "density_g_per_cm3": 7.3, "volume_Å3_per_atom": 20.64, "magnetic_order": "none", "formation_energy_with_spin_orbit_eV_per_atom": -0.846, "band_gap_with_spin_orbit_eV": 0.66, "least_direct_gap_with_spin_orbit_eV": 0.66, "dimensions_of_bonding": 3, "is_polar": false, "nearest_neighbours_Å": {"Zr–Pd": 2.66, "Pd–Al": 2.69, "Pd–Sb": 2.75}, "neighbours": {"Zr": "4 Pd (2 at 2.66 and 2 at 2.78 Å), 3 Al (1 at 3.09 and 2 at 3.14 Å) and 3 Sb (2 at 3.14 and 1 at 3.20 Å)", "Pd": "4 Zr (2 at 2.66 and 2 at 2.78 Å), 2 Al at 2.69 Å and 2 Sb at 2.75 Å", "Al": "4 Pd at 2.69 Å and 6 Zr (2 at 3.09 and 4 at 3.14 Å)", "Sb": "4 Pd at 2.75 Å and 6 Zr (4 at 3.14 and 2 at 3.20 Å)"}, "lowest_mixture_of_other_formulas": [{"formula": "Zr5PdSb3", "space_group": "P6_3/mcm", "share_of_atoms": 0.5, "formation_energy_eV_per_atom": -0.833, "structure_is_by_analogy": true}, {"formula": "PdAl", "space_group": "P2_13", "share_of_atoms": 0.247, "formation_energy_eV_per_atom": -0.926, "structure_is_from": "the Materials Project"}, {"formula": "Zr6Pd16Al7", "space_group": "Fm-3m", "share_of_atoms": 0.179, "formation_energy_eV_per_atom": -0.877, "structure_is_by_analogy": true}, {"formula": "ZrPd3", "space_group": "P6_3/mmc", "share_of_atoms": 0.074, "formation_energy_eV_per_atom": -0.847, "structure_is_from": "the Materials Project"}], "energy_above_that_mixture_meV_per_atom": 18}, "notes_on_the_results": {"notes": ["With a gap as narrow as this crystal's, r²SCAN can put the wrong valley lowest, as it does in Ge.", "The formation energy is relative to ω-Zr (lower in r²SCAN than its usual form), fcc Pd (ferromagnetic in r²SCAN, unlike the real metal; the moments lower that metal by about 10 meV per Pd atom), fcc Al and rhombohedral Sb.", "No moments survive from a start with parallel spins.", "The band gap is direct, at Γ. The valence bands are as high at the zone-boundary point k = (0, 0, 1), to within 0.01 eV. Here k is in the reciprocal axes of the conventional cell."]}, "run_times": {"relaxation_and_ground_state": ["The learned potential PET-MAD, first guess at the structure, which DFT may not use (12 atoms): 12 s on 4 vCPUs (Intel Xeon).", "r²SCAN single point, 4 runs (12 atoms): from 11 s (75 k-points) to 23 s (6×6×6 k-mesh) on 4 vCPUs (AMD EPYC), summing to 72 s.", "r²SCAN relaxation (12 atoms, 75 k-points, 5 steps): 23 s on 4 vCPUs (AMD EPYC).", "r²SCAN single point with band energies, 2 runs (12 atoms, 5×5×5 k-mesh): 22 s (bands at 30 k-points) and 30 s (bands at 61 k-points) on 4 vCPUs (AMD EPYC).", "r²SCAN+SOC single point with band energies (12 atoms, 75 k-points, bands at 10 k-points): 21 s on 16 vCPUs (AMD EPYC).", "Together these used 16 vCPU-minutes."]}}